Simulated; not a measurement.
{"formula": "CdZnGe2P4", "space_group": "I-4", "property": "doping limits", "method": {"name": "r²SCAN supercells of the charged native defects, at one k-point, corrected for their size, and set against HSE06's band edges", "program": "VASP 6.6.1, with our DFT code for the band edges and the permittivity, and pydefect 0.10.1 for the correction", "known_error": "Where two crystals' limits differed by 0.75 eV or more, the one with the lower value had reached the higher measured carrier density in 26 of 26 p-type pairs, mostly against three oxides, and 36 of 47 n-type ones, and in wide gaps the limits can be too hopeful by 0.7 eV or more."}, "notes": ["The limits are from vacancies of Cd, Zn, Ge and P; interstitial Cd, Zn, Ge and P; the antisites P on Cd, P on Zn, P on Ge, Cd on P, Zn on P, Ge on Cd, Ge on Zn, Cd on Ge, Zn on Ge and Ge on P. Net charges are in brackets, with any spin. With its electrons paired, each is taken at its usual charges, or, if it has none, at growing charges of both signs, up to one that is too great for it, and beyond 4 only as far as its ions' full charges lead. Unpaired electrons are tried where one of those states has a level for them. A listed state needn't be the defect's stable one anywhere in the gap, and at a high charge may include carriers that the host traps beside it. The supercell has 48 atoms, and its images lie 10.4 Å apart. There, at one mean-value k-point, away from Γ, VASP relaxed 100 defect structures with PBEsol, and then, with r²SCAN, each defect's best at each charge that it held. A relaxation stops, often at its first step in the second functional, once it is predicted to gain under 4 meV more in the first or 8 meV in the second, and that gain is counted. One that runs out of steps may have up to 50 meV left. The size correction (after Kumagai and Oba) uses a static permittivity of 12.8 to 12.9 by axis.", "A limit is the Fermi level at which the first of these native defects costs nothing, and says nothing of whether a dopant dissolves or is shallow.", "The remaining notes are on the crystal's structure and ground state.", "The gap in r²SCAN is typically 20 to 30% too narrow, by our tests."], "values": {"host_band_gap_eV": 1.84, "p_type_limit_above_valence_band_eV": 0.15, "n_type_limit_below_conduction_band_eV": 0.24, "growth_for_these_limits": "the best for each doping"}, "structure": {"cell": {"a": 5.594, "c": 10.817}, "sites": [["Cd", "2a", 0, 0, 0], ["Zn", "2c", 0, 0.5, 0.25], ["Ge", "2b", 0, 0, 0.5], ["Ge", "2d", 0, 0.5, 0.75], ["P", "8g", 0.2311, 0.2379, 0.6302]], "relaxed_in": "r²SCAN", "starting_structure": "a calculated one from the Open Quantum Materials Database"}, "ground_state": {"method": "r²SCAN", "program": "our DFT code", "energy_above_hull_meV_per_atom": 12, "magnetic_order": "none"}, "notes_on_the_results": {"notes": ["Aligned by the mean electrostatic potential, HSE06's valence-band top lies 0.27 eV below r²SCAN's, and its conduction-band bottom 0.19 eV above r²SCAN's, whose gap is 1.38 eV with the supercell's settings. The chemical potentials are bounded by the crystal's competing phases, calculated in our DFT code with r²SCAN at 0 K. Any lower form of its own formula is ignored. These energies put the crystal 12 meV per atom above its competing phases of other formulas, which is within the functional's error, so it is taken as level with them, which narrows the chemical potentials' range or fixes them.", "p-type limit: 0.15 eV, counted from the valence-band top into the gap. With the Fermi level there, Ge on Cd (2+) costs nothing. By HSE06's edges that is too near the edge to tell whether p-type doping is hindered. This is with chemical potentials, counted from the elements at 0 K, of −0.07 eV for Cd, −0.55 eV for Zn, −0.07 eV for Ge and −0.27 eV for P, in equilibrium with solid CdGeP₂ from the Materials Project, solid ZnGeP₂ from the Materials Project, solid CdP₂ from the Materials Project and solid Cd₃P₂ from the Materials Project.", "In that growth, with the Fermi level at the valence-band top, the formation energies, in the order in which the donors would pin it, are −0.30 eV for Ge on Cd (2+), −0.16 eV for Ge on Zn (2+), 0.11 eV for P on Ge (+), 0.82 eV for interstitial Zn (2+), 1.27 eV for P on Cd (3+), 1.43 eV for P on Zn (3+), 1.72 eV for the P vacancy (3+), 1.82 eV for Cd on P (3+), 1.34 eV for Cd on P (2+, spin 1/2), 2.70 eV for interstitial Ge (4+), 1.40 eV for interstitial Cd (2+), 1.40 eV for P on Cd (2+, spin 1/2), 1.43 eV for P on Zn (2+, spin 1/2), 0.74 eV for Ge on Zn (+, spin 1/2), 2.31 eV for interstitial Ge (3+, spin 1/2), 0.78 eV for Ge on Cd (+, spin 1/2), 2.48 eV for Zn on P (3+), 2.58 eV for interstitial P (3+), 1.82 eV for the P vacancy (2+, spin 1/2), 1.87 eV for Zn on P (2+, spin 1/2), 2.14 eV for interstitial Ge (2+), 2.15 eV for interstitial P (2+, spin 1/2), 1.13 eV for Cd on P (+), 1.36 eV for the P vacancy (+), 1.49 eV for Zn on P (+), 1.74 eV for P on Zn (+), 1.89 eV for P on Cd (+), 1.93 eV for interstitial Zn (+, spin 1/2), 2.20 eV for interstitial P (+), 2.96 eV for interstitial Cd (+, spin 1/2) and 3.17 eV for interstitial Ge (+, spin 1/2). Where a defect costs more at a greater charge, by these energies it never takes that charge with the Fermi level in the gap. Ge on Cd (2+) has 4 P at 2.39 Å, where Cd had 4 P at 2.53 Å.", "n-type limit: 0.24 eV, counted from the conduction-band bottom into the gap. With the Fermi level there, the Zn vacancy (2−) and Zn on Ge (2−) cost nothing. By HSE06's edges that is too near the edge to tell whether n-type doping is hindered. This is with chemical potentials, counted from the elements at 0 K, of −0.57 eV for Cd, −1.05 eV for Zn, 0.00 eV for Ge and −0.06 eV for P, in equilibrium with elemental Ge, solid CdGeP₂ from the Materials Project and solid ZnGeP₂ from the Materials Project.", "In that growth, with the Fermi level at the conduction-band bottom, the formation energies, in the order in which the acceptors would pin it, are −0.48 eV for the Zn vacancy (2−), −0.48 eV for Zn on Ge (2−), −0.25 eV for Cd on Ge (2−), −0.21 eV for the Cd vacancy (2−), 0.24 eV for Ge on P (−), 1.26 eV for the Ge vacancy (4−), 1.21 eV for the P vacancy (3−), 1.48 eV for the Ge vacancy (3−, spin 1/2), 1.03 eV for the P vacancy (2−, spin 1/2), 2.10 eV for the P vacancy (4−, spin 1/2), 3.28 eV for Zn on P (4−, spin 1/2), 2.50 eV for Zn on P (3−), 0.91 eV for Zn on Ge (−, spin 1/2), 0.93 eV for the P vacancy (−), 2.85 eV for Cd on P (3−), 1.05 eV for Cd on Ge (−, spin 1/2), 2.29 eV for Zn on P (2−, spin 1/2), 3.84 eV for interstitial P (3−), 2.74 eV for Cd on P (2−, spin 1/2), 3.06 eV for interstitial P (2−, spin 1/2), 2.29 eV for Zn on P (−), 2.43 eV for Cd on P (−) and 2.48 eV for interstitial P (−). Where a defect costs more at a greater charge, by these energies it never takes that charge with the Fermi level in the gap. Around the Zn vacancy (2−), its 4 nearest P (at first 2.39 Å away) move about 0.15 Å inwards.", "Cd on P (5+), Cd on P (4+), Zn on P (5+) and Zn on P (4+) are left out, since each doesn't hold that charge here, and takes electrons from the valence band or from distant atoms. Whether a defect holds a charge was tested only in PBEsol or r²SCAN, so a state that is left out might be held with the Fermi level between r²SCAN's band edge and HSE06's. The p-type limit lies beyond r²SCAN's own band edge, so such a state could pin the Fermi level sooner. A hole or an electron in a wide orbital that is made of a band's own states is taken to move with that band's edge from r²SCAN to HSE06. The formation energies above include that change, which is 0.27 eV for the P vacancy (2+, spin 1/2), 0.19 eV for interstitial Cd (+, spin 1/2), 0.55 eV for Cd on P (3+), 0.27 eV for Cd on P (2+, spin 1/2), 0.55 eV for Zn on P (3+), 0.27 eV for Zn on P (2+, spin 1/2), 0.19 eV for the P vacancy (4−, spin 1/2), 0.39 eV for interstitial P (3−), 0.19 eV for interstitial P (2−, spin 1/2), 0.19 eV for Cd on P (2−, spin 1/2), 0.27 eV for Cd on Ge (−, spin 1/2) and 0.27 eV for Zn on Ge (−, spin 1/2)."]}, "run_times": {"this_property": ["Our DFT code, r²SCAN single point (8 atoms, 4×4×4 k-mesh): 5 s on 4 vCPUs (Intel Xeon 6975P-C).", "Our DFT code, HSE06 single point with band energies (8 atoms, 5×5×5 k-mesh, bands at 2 k-points): 71 s on 16 vCPUs (AMD EPYC).", "Our DFT code, r²SCAN single point with band energies (8 atoms, 128 k-points, bands at 4 k-points): 6 s on 4 vCPUs (AMD EPYC).", "Our DFT code, r²SCAN DFPT Γ-point phonons, permittivity and Born charges with their ground state (8 atoms, 128 k-points, 9×9×9 k-mesh for the density and further k-points of its own for the field's response): 1.7 min on 16 vCPUs (AMD EPYC).", "pydefect, finite-size charge corrections, 156 runs: 1 to 3 s each on 4 vCPUs, summing to 5.9 min.", "Its runs, timed or not, include those on the perfect crystal, and any on an element, but not those behind its hull of competing phases."]}}